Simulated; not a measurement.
{"formula": "MnFeSi2", "space_group": "P4/mmm", "property": "magnetocrystalline anisotropy and orbital moments", "method": {"name": "r²SCAN with spin–orbit coupling, in the projected form, by second variation, summed by tetrahedra", "program": "dft", "known_error": "On 20 ferromagnetic metals in our tests, given their measured structures and orders, it had the measured easy direction for 16 and the anisotropy constant within a factor of two for 10, but another order can reverse its sign. r²SCAN has no unique form for spins that can tilt. On 60 random magnets with small cells, in the DFT code but with smearing, older PAW data and coarser k-meshes, the spin–orbit part in its multicollinear form, which we trust less, differed from the projected form's by a median of 21%, and had the other sign for 6. In the projected form, second variation came within 10% of self-consistent runs for 56 of the 58 of those that had both."}, "notes": ["The anisotropy is for 0 K, and includes the dipolar energy. We haven't tested the orbital moments against measurements.", "The remaining notes are on the crystal's structure and ground state.", "r²SCAN puts the magnetic metals Cr, Fe and Co too low in energy beside many of their compounds, so one that has been made can seem unstable, most of all where that element is among its competing phases.", "r²SCAN can give a metal moments that are too large, or that the real one lacks, and can choose the wrong order."], "caution": "The crystal's structure or ground state is in some doubt; see the notes after the results.", "values": {"anisotropy_constant_MJ_per_m3": -0.051, "anisotropy_energy_meV_per_magnetic_atom": -0.013, "easy_plane_at_right_angles_to": "c", "direction_is_clear_of_the_k_point_error": true, "spin_magnetisation_T": 0.19, "orbital_moments_μB": {"spins along c": {"Mn": 0.015, "Fe": -0.002}, "spins along a": {"Mn": 0.02, "Fe": -0.002}}}, "structure": {"cell": {"a": 2.748, "c": 5.508}, "sites": [["Mn", "1a", 0, 0, 0], ["Fe", "1b", 0, 0, 0.5], ["Si", "2h", 0.5, 0.5, 0.251]], "relaxed_in": "r²SCAN", "starting_structure": "a calculated one from the Alexandria database"}, "ground_state": {"method": "r²SCAN", "program": "dft", "energy_above_hull_meV_per_atom": 123, "magnetic_order": "ferromagnetic"}, "notes_on_the_results": {"notes": ["Spin–orbit coupling is added to the collinear state by second variation. In r²SCAN the spin moments within atomic spheres are Mn 0.81, Fe −0.11 μB.", "The spins lie in the plane at right angles to c. Along c they cost 0.0132 meV per magnetic atom more, so K = −0.051 MJ/m³, to within about 0.025 from the k-points and how they are summed.", "In meV per magnetic atom, the energy along a less that along c is made of −0.0030 from spin–orbit coupling in second variation with smearing, −0.0040 from removing the smearing and −0.0062 from the dipolar fields between the atoms (without a sample's shape). Half the change in each element's spin–orbit energy is Mn −0.0061, Fe +0.0024, Si +0.0016. That splits what two elements cause together equally between them, and would add up to the first part if second order were exact. The shares leave out what removing the smearing adds, so they are at best a rough guide to which element causes the anisotropy.", "Orbital moments are means over a site's atoms, projected on orthogonalised (Löwdin) atomic orbitals, in second variation, and positive where parallel to the atom's spin.", "The anisotropy field 2|K|/M would be 0.69 T, but no field, magnetic hardness or energy product is given as a value where μ₀M is under 0.2 T.", "The dipolar part is summed over the spin density of the run without spin–orbit coupling. It leaves out each atom's field on itself, taking an atom to be all the points that lie nearest to it. With touching spheres as the atoms, it would be −0.0058 meV per magnetic atom, in place of −0.0062.", "In its projected form, r²SCAN sees the spin density only along the direction that is being tested, so a tilt of the spins away from that direction has no exchange field.", "The finest k-mesh has 8,000 points. The directions' energies are summed on it by tetrahedra, which have no smearing but converge more slowly with the k-mesh. The density, the spin and orbital moments and the elements' shares have a Gaussian smearing of 0.1 eV. The PAW data and the cutoff, of 561 eV, are the defaults of the DFT code.", "The remaining notes are on the crystal's structure and ground state.", "Another structure of this formula, one from the Materials Project in space group P2_1, lies 86 meV per atom below the crystal."]}, "run_times": {"this_property": ["r²SCAN single point (4 atoms, 1,000 k-points, spin-polarised): 7 s on 4 vCPUs (Intel Xeon).", "NumPy and SciPy, dipolar sum over the spin density: 1 s on 4 vCPUs (Intel Xeon).", "r²SCAN single point with force-theorem magnetic anisotropy, continued from the converged state (4 atoms, 1,000 k-points, 8,000-point k-mesh for the non-self-consistent bands, spin-polarised): 46 s on 4 vCPUs (Intel Xeon).", "Together these used 3.6 vCPU-minutes."]}}